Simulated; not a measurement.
{"formula": "Ti3AuAl2", "space_group": "Cmmm", "property": "surface energy and work function", "of": {"face": "(0 0 1)", "terminations": ["3 Ti, with AuAl2 at 2.11 Å beneath it as cut", "AuAl2, with 3 Ti at 2.11 Å beneath it as cut"]}, "method": {"name": "r²SCAN on a slab", "program": "dft", "known_error": "In our r²SCAN tests on four faces of Fe and Ni, work functions were 0.25 to 1.0 eV too low, and Fe's mean surface energy matched measurement; other magnets' are untested."}, "notes": ["The slab was started in the crystal's magnetic order, and no other was tried at the face.", "The surface stress is rough: in our test on one face of a metal, it went from 0.8 to 1.9 N/m with the mesh and the thickness.", "The moments are sizes, for each element's outermost atoms, however deep those lie. Each is within a sphere whose radius is about 0.4 of its atom's shortest bond, so a change in that bond at the face changes the value by that alone.", "The cut breaks 34.5 Ti–Al (2.86 to 2.91 Å) and 17.2 Ti–Au (2.88 to 2.91 Å) bonds per nm², for the two new faces together.", "The slab's two sides differ, so its energy and stress are their means, and any pair of numbers is in the order of the terminations.", "The slab is bare and stoichiometric. A learned potential (PET-OMat) chose its cut and starting positions, from which r²SCAN relaxed it, with its middle held. A reconstruction may have been missed, and no other thickness was tried.", "The values leave out spin–orbit coupling.", "The remaining notes are on the crystal's structure and ground state.", "r²SCAN can give a metal moments that are too large, or that the real one lacks, and can choose the wrong order."], "values": {"mean_surface_energy_J_per_m2": 2.19, "work_function_eV": [4.13, 4.57], "mean_tensile_surface_stress_averaged_over_directions_N_per_m": 1.0, "outer_atoms_move_out_from_slab_middle_A": [{"Ti": {"least": -0.14, "greatest": 0.01}}, {"Au": -0.15, "Al": -0.06}], "moment_within_spheres_of_topmost_atoms_μB": [{"Ti": {"least": 0.97, "greatest": 1.4}}, {"Ti": 0.76}], "their_moment_within_spheres_in_the_crystal_μB": [{"Ti": 0.86}, {"Ti": 0.86}]}, "structure": {"cell": {"a": 3.922, "b": 11.832, "c": 4.229}, "sites": [["Ti", "2a", 0, 0, 0], ["Ti", "4i", 0, 0.331, 0], ["Au", "2c", 0.5, 0, 0.5], ["Al", "4j", 0, 0.1622, 0.5]], "relaxed_in": "r²SCAN", "starting_structure": "a calculated one from the Open Quantum Materials Database", "slab": {"atoms": 24, "thickness_A": 16.9, "surface_cell": {"a": 3.92, "b": 6.23, "gamma": 71.7}}}, "ground_state": {"method": "r²SCAN", "program": "dft", "energy_above_hull_meV_per_atom": 0, "magnetic_order": "antiferromagnetic"}, "run_times": {"this_property": ["The learned potential PET-OMat, first guess at the structure, which DFT may not use (12 atoms): 10 s on 4 vCPUs (Intel Xeon).", "The learned potential PET-OMat, screening and relaxations of candidate slabs, 3 runs (at most 96 atoms): from 23 s (1 face) to 2.7 min (14 faces) on 16 vCPUs (AMD EPYC), summing to 3.7 min.", "r²SCAN relaxation in a fixed cell, 4 runs (spin-polarised, cell with vacuum): from 38 s (24 atoms, 50 k-points, 4 steps) to 2.4 min (60 atoms, 20 k-points, 4 steps) on 16 vCPUs (AMD EPYC), summing to 6.6 min.", "r²SCAN single point, 7 runs (spin-polarised): from 45 s (12 atoms, 1,078 k-points) to 4.0 min (60 atoms, 42 k-points, cell with vacuum) on 16 vCPUs (AMD EPYC), summing to 11 min.", "Together these used 5.7 vCPU-hours.", "These runs were for 4 cuts of its faces together."]}}